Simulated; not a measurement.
{"formula": "TlTiWO5F", "space_group": "Ima2", "property": "elastic stiffness", "method": {"name": "r²SCAN, from the stresses under small strains with the atoms relaxed, at 0 K", "program": "dft", "known_error": "In our tests of r²SCAN on semiconductors and insulators without moments, the bulk modulus was typically 6% from the measured one (167 crystals), and the shear modulus 4%, mostly too high (57)."}, "notes": ["The values leave out spin–orbit coupling.", "The remaining notes are on the crystal's structure and ground state.", "In a wide-gap oxide of Ti, V, Nb, Ta, Mo or W, the gap in r²SCAN is typically 0 to 15% below the measured edge of absorption, by our tests."], "caution": "Some of these results are doubtful; see the notes after them.", "values": {"bulk_modulus_GPa": null, "shear_modulus_GPa": null, "young_modulus_GPa": null, "poisson_ratio": null, "elastically_stable": null, "elastic_constants_GPa": null, "density_g_per_cm3": 6.52}, "structure": {"cell": {"a": 7.243, "b": 10.176, "c": 7.394}, "sites": [["Tl", "4b", 0.25, 0.1402, 0], ["Ti", "4b", 0.25, 0.7309, 0.358], ["W", "4a", 0, 0, 0.5907], ["O", "4b", 0.25, 0.064, 0.6171], ["O", "8c", 0.0634, 0.6218, 0.3005], ["O", "8c", 0.0658, 0.6269, 0.935], ["F", "4b", 0.25, 0.6815, 0.618]], "relaxed_in": "r²SCAN", "starting_structure": "a calculated one from the Materials Project"}, "ground_state": {"method": "r²SCAN", "program": "dft", "energy_above_hull_meV_per_atom": 22, "magnetic_order": "none"}, "notes_on_the_results": {"notes": ["Two cells with opposite strains lie on average 0.38 meV per atom lower than they would if their stress were linear in the strain, so the stresses give no reliable elastic constants. That happens where the structure is a shallow saddle at 0 K, so that a small strain of either sign tips its atoms off their places.", "A linear fit to the stresses all the same gives, in GPa, C₁₁ = 244, C₁₂ = 75.6, C₁₃ = 31.4, C₂₂ = 142, C₂₃ = 45.4, C₃₃ = 134, C₄₄ = 42.4, C₅₅ = 0.0, C₆₆ = 52.2 (atoms relaxed under strains of about 1%, x along a and y in the plane of a and b). Hill's mean of those gives a bulk modulus of 88.2 GPa and a shear modulus of 21.8 GPa. These numbers may be far off, and don't count as results."]}, "run_times": {"this_property": ["r²SCAN relaxation in a fixed cell for the elastic constants, 7 runs (18 atoms, 72 k-points): from 19 s (1 step) to 2.4 min (9 steps) on 4 vCPUs, summing to 10 min."]}}